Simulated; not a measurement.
{"formula": "AgInMoO5", "space_group": "C2/c", "property": "elastic stiffness", "method": {"name": "r²SCAN, from the stresses under small strains with the atoms relaxed, at 0 K", "program": "dft", "known_error": "In our tests of r²SCAN on semiconductors and insulators without moments, the bulk modulus was typically 6% from the measured one (167 crystals), and the shear modulus 4%, mostly too high (57)."}, "notes": ["The remaining notes are on the crystal's structure and ground state.", "r²SCAN puts Cu's and Ag's filled d levels too high, so such a compound's gap is typically 0.8 to 1.5 eV too narrow, and can close."], "caution": "Some of these results are doubtful; see the notes after them.", "values": {"bulk_modulus_GPa": null, "shear_modulus_GPa": null, "young_modulus_GPa": null, "poisson_ratio": null, "elastically_stable": null, "elastic_constants_GPa": null, "density_g_per_cm3": 5.55}, "structure": {"cell": {"a": 7.357, "b": 9.338, "c": 7.461, "beta": 111.31}, "sites": [["Ag", "4e", 0, 0.3188, 0.25], ["In", "4a", 0, 0, 0], ["Mo", "4e", 0, 0.665, 0.25], ["O", "4e", 0, 0.0813, 0.25], ["O", "8f", 0.1025, 0.2207, 0.6234], ["O", "8f", 0.1816, 0.4436, 0.9167]], "relaxed_in": "r²SCAN", "starting_structure": "a calculated one from the Alexandria database"}, "ground_state": {"method": "r²SCAN", "program": "dft", "energy_above_hull_meV_per_atom": 79, "magnetic_order": "none"}, "notes_on_the_results": {"notes": ["A strain of about 1% moves atoms by up to 0.57 Å, and that cell ends about 16 meV per atom below the relaxed crystal. So the crystal is unstable, or only a small barrier keeps it from a lower structure, and there are no reliable elastic constants. Atoms of the site O3, counting that element's sites in the structure's order, move furthest, one of them roughly along [012], under the strain ε₂ = +1%, ε₄ = −1.5% (x along a and y in the plane of a and b).", "A linear fit to the stresses all the same gives, in GPa, C₁₁ = 34.6, C₁₂ = 35.0, C₁₃ = 11.7, C₂₂ = 160, C₂₃ = 55.2, C₃₃ = 106, C₄₄ = −37.4, C₅₅ = 25.8, C₆₆ = 3.5, C₁₅ = 11.7, C₂₅ = 7.8, C₃₅ = −14.9, C₄₆ = −32.4 (atoms relaxed under strains of about 1%, x along a and y in the plane of a and b). By those the crystal would be mechanically unstable, but such a fit can't show that it is. These numbers may be far off, and don't count as results.", "That fit includes the lower structure's stress, so its numbers aren't this crystal's.", "The remaining notes are on the crystal's structure and ground state.", "The crystal's relaxation moved far from the starting structure."]}, "run_times": {"this_property": ["r²SCAN relaxation in a fixed cell for the elastic constants, 8 runs (16 atoms, 84 k-points): from 13 s (5 steps) to 44 s (10 steps) on 16 vCPUs (Intel Xeon), summing to 3.9 min."]}}